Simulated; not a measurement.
{"formula": "Mn5CrO8", "space_group": "C2/m", "property": "electronic permittivity and Born charges", "method": {"name": "HSE06 perturbation theory, with the ions held, on the structure from r²SCAN+U (U = 1.7 eV on Mn and 1 eV on Cr), in its magnetic order and averaged over that order's domains", "program": "dft", "known_error": "In our tests of HSE06 on 15 magnetic insulators, beside four in which it gave no value or didn't finish, the electronic permittivity was typically 6% from the measured one, and no crystal's mean error was much over 10%, except in two compounds of Eu, whose values were 20 and 51% too high."}, "notes": ["The indices and the reflectance, at normal incidence, hold well below the gap and above the vibrations, and the polarisability is by Clausius and Mossotti's relation. A single permittivity is a mean over directions, and the single index and the reflectance follow from the mean electronic permittivity. The principal indices are listed lowest first, and the birefringence is their spread.", "Tensors have x along a and y in the plane of a and b, and a Born tensor is that of the atom at its site's listed position, with a row for each direction of the field. An element's sites are numbered in the structure's order.", "The structure's stability wasn't tested in HSE06.", "The remaining notes are on the crystal's structure and ground state.", "In our tests on oxides, the gap in r²SCAN with a U missed measured ones by 0.5 eV on average, and was about as often too wide as too narrow.", "r²SCAN+U can choose the wrong magnetic order, or give one to a crystal that really has none."], "caution": "Some of these results are doubtful; see the notes after them.", "values": {"electronic_permittivity": 4.74, "refractive_index": 2.18, "principal_refractive_indices": [2.023, 2.234, 2.269], "birefringence": 0.246, "reflectance_below_the_gap": 0.137, "electronic_polarisability_Å3_per_formula_unit": 20.6, "electronic_permittivity_tensor": [[4.45, 0, -0.44], [0, 5.15, 0], [-0.44, 0, 4.63]], "born_charges_e": [{"site": "Mn1", "mean": 3.02, "tensor": [[2.44, 0, -0.74], [0, 2.44, 0], [-0.46, 0, 4.18]]}, {"site": "Mn2", "mean": 3.12, "tensor": [[2.57, 0.47, 0.08], [0.49, 4.45, 0.63], [0.28, 0.4, 2.35]]}, {"site": "Mn3", "mean": 2.34, "tensor": [[2.29, 0, -0.01], [0, 2.41, 0], [-0.08, 0, 2.32]]}, {"site": "Cr", "mean": 2.98, "tensor": [[3.69, 0, -0.62], [0, 2.05, 0], [-0.93, 0, 3.2]]}, {"site": "O1", "mean": -2.05, "tensor": [[-2.07, 0, -0.11], [0, -2.17, 0], [-0.14, 0, -1.91]]}, {"site": "O2", "mean": -2.15, "tensor": [[-1.9, 0, 0.2], [0, -2.65, 0], [0.24, 0, -1.89]]}, {"site": "O3", "mean": -2.13, "tensor": [[-1.98, 0.15, 0.26], [0.21, -2.15, 0.01], [0.2, 0.08, -2.28]]}]}, "structure": {"cell": {"a": 10.77, "b": 5.831, "c": 5.86, "beta": 122.26}, "sites": [["Mn", "2a", 0, 0, 0], ["Mn", "4f", 0.25, 0.25, 0.5], ["Mn", "4i", 0.3718, 0, 0.1162], ["Cr", "2c", 0, 0, 0.5], ["O", "4i", 0.2238, 0, 0.6999], ["O", "4i", 0.2486, 0, 0.2841], ["O", "8j", 0.0056, 0.2236, 0.2495]], "relaxed_in": "r²SCAN+U (U = 1.7 eV on Mn and 1 eV on Cr)", "starting_structure": "a calculated one from the Materials Project"}, "ground_state": {"method": "r²SCAN+U", "program": "dft", "energy_above_hull_meV_per_atom": 12, "magnetic_order": "antiferromagnetic", "kind_of_order_is_decided_in_this_method": false}, "notes_on_the_results": {"notes": ["Where the gap without exact exchange is narrow or closed, as it is here, HSE06's electronic permittivity can be far off.", "The remaining notes are on the crystal's structure and ground state.", "The magnetic order is undecided, since the lowest states are too close to rank with confidence.", "The gap depends on the order: in r²SCAN+U and on the same k-points, another state, with a net moment of 1.0 μB per formula unit, has a gap that is 0.16 eV narrower."]}, "run_times": {"this_property": ["HSE06 single point (28 atoms, 24 k-points, spin-polarised): 8.8 min on 16 vCPUs (AMD EPYC).", "HSE06 DFPT permittivity and Born charges with their ground state (28 atoms, 24 k-points, further k-points of its own for the field's response, spin-polarised): 6.9 min on 32 vCPUs (AMD EPYC).", "Together these used 6.0 vCPU-hours."]}}